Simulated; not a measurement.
{"formula": "Mg14NiGa", "space_group": "Amm2", "property": "relaxed structure and formation energy", "method": {"name": "r²SCAN", "program": "dft", "known_error": "On alloys and other crystals with few anions or none in our tests, it missed measured formation enthalpies by 0.05 eV per atom and volumes by 1.5% on average. Its competing phases and elements may have used any of our builds. Put on one zero, their energies agreed within 0.13 meV per atom in nine of ten, but about one magnetic run in fifty ended in another state."}, "notes": ["A learned potential took the relaxation's first steps, and DFT finished it. No distortion of lower symmetry was looked for, except any that an order of spins or orbitals brings, so the crystal may be unstable against one.", "The hull is built from a list of measured and predicted phases of these elements, in the same method. Most of those were relaxed by a learned potential and then loosely by DFT, which in a few left the potential's cell as it was.", "In our tests the cohesive energies of 22 transition metals missed by 0.4 eV per atom on average, and a compound carries its elements' errors in proportion.", "The states at the Fermi level are averaged over about 0.1 eV.", "A label such as Mg1 counts that element's sites, in the structure's order.", "The formation energy is relative to hcp Mg, ferromagnetic fcc Ni and α-Ga.", "The relaxed crystal is itself among the listed phases, one from the Materials Project."], "structure": {"cell": {"a": 9.864, "b": 6.315, "c": 10.676}, "sites": [["Mg", "2a", 0, 0, 0], ["Mg", "2a", 0, 0, 0.4994], ["Mg", "4c", 0.2493, 0, 0.6705], ["Mg", "4c", 0.255, 0, 0.1688], ["Mg", "4d", 0, 0.2492, 0.2543], ["Mg", "4e", 0.5, 0.2474, 0.2315], ["Mg", "8f", 0.2786, 0.2423, 0.9263], ["Ni", "2b", 0.5, 0, 0.0149], ["Ga", "2b", 0.5, 0, 0.5025]], "relaxed_in": "r²SCAN", "before_relaxation": {"source": "a calculated one from the Alexandria database", "space_group": "Amm2", "cell": {"a": 10.085, "b": 6.296, "c": 10.652}, "sites": [["Mg", "2a", 0, 0, 0], ["Mg", "2a", 0, 0, 0.4993], ["Mg", "4c", 0.2468, 0, 0.6704], ["Mg", "4c", 0.2547, 0, 0.1689], ["Mg", "4d", 0, 0.2484, 0.2541], ["Mg", "4e", 0.5, 0.2488, 0.2324], ["Mg", "8f", 0.2769, 0.2423, 0.9254], ["Ni", "2b", 0.5, 0, 0.0113], ["Ga", "2b", 0.5, 0, 0.4998]]}}, "values": {"formation_energy_eV_per_atom": 0.011, "energy_above_hull_meV_per_atom": 83, "cohesive_energy_eV_per_atom": 1.95, "band_gap_eV": 0.0, "states_at_fermi_level_per_eV_per_atom": 0.35, "unenhanced_sommerfeld_coefficient_mJ_per_K2_per_mol_of_atoms": 0.82, "density_g_per_cm3": 2.34, "volume_Å3_per_atom": 20.78, "magnetic_order": "none", "dimensions_of_bonding": 3, "is_polar": true, "nearest_neighbours_Å": {"Mg–Ni": 2.79, "Mg–Ga": 2.84, "Mg–Mg": 2.95}, "neighbours": {"Mg1 and Mg2": "12 Mg at 3.05 to 3.29 Å [anticuboctahedron]", "Mg3": "11 Mg at 3.01 to 3.16 Å and 1 Ga at 3.05 Å [anticuboctahedron]", "Mg4": "1 Ni at 2.92 Å and 11 Mg at 2.95 to 3.20 Å [anticuboctahedron]", "Mg5": "12 Mg at 3.05 to 3.31 Å [anticuboctahedron]", "Mg6": "2 Ni at 2.79 and 3.42 Å, 2 Ga at 2.92 and 3.29 Å and 8 Mg at 2.95 to 3.19 Å", "Mg7": "1 Ni at 2.83 Å, 1 Ga at 2.84 Å and 10 Mg at 3.02 to 3.31 Å [anticuboctahedron]", "Ni": "10 Mg (8 at 2.79 to 2.92 and 2 at 3.42 Å) and 2 Ga at 3.16 Å [anticuboctahedron]", "Ga": "10 Mg at 2.84 to 3.29 Å and 2 Ni at 3.16 Å [anticuboctahedron]"}, "lowest_mixture_of_other_formulas": [{"formula": "Mg", "share_of_atoms": 0.812}, {"formula": "MgNiGa", "space_group": "Cmcm", "share_of_atoms": 0.188, "formation_energy_eV_per_atom": -0.383, "structure_is_from": "our own calculations"}], "energy_above_that_mixture_meV_per_atom": 83}, "notes_on_the_results": {"notes": ["Another structure of this formula, one from the Materials Project in space group P-6m2, is level with the crystal, and has nearly the same volume.", "No lower state came from starting with parallel or opposed spins."]}, "run_times": {"relaxation_and_ground_state": ["The learned potential PET-OMat, first guess at the structure, which DFT may not use (16 atoms): 7 s on 4 vCPUs (AMD EPYC).", "r²SCAN single point, 4 runs (16 atoms): from 20 s (108 k-points, light settings) to 27 s (144 k-points, light settings) on 4 vCPUs (Intel Xeon), summing to 94 s.", "r²SCAN single point, 8 runs: from 11 s (16 atoms, 108 k-points, spin-polarised, light settings) to 38 s (32 atoms, 72 k-points, spin-polarised, light settings) on 16 vCPUs, summing to 3.5 min.", "r²SCAN relaxation (16 atoms, 120 k-points, 4 steps): 19 s on 16 vCPUs (AMD EPYC).", "r²SCAN single point with band energies (16 atoms, 144 k-points, bands at 133 k-points): 34 s on 16 vCPUs (Intel Xeon).", "Together these used 76 vCPU-minutes."]}}